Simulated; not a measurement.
{"formula": "Cs2Np3O8(SeO3)2", "space_group": "P-1", "property": "electric field gradients and quadrupole couplings", "method": {"name": "r²SCAN+U (U = 1 eV on Np)", "program": "dft", "known_error": "In our tests on 74 crystals, none a known magnet or with a U, 83 quadrupole couplings lay typically 10% from the measured ones, but small ones can be far off, and in four salts with nearly degenerate d orbitals Fe's Mössbauer splittings were mostly 1.6 to 3 times too large."}, "notes": ["The gradients are for atoms at rest. Vzz is the tensor's principal value of largest size. A coupling is the size of eQVzz/h, for the isotope's tabulated quadrupole moment Q (Stone, IAEA, INDC(NDS)-0833, 2021). A site's number counts its element's sites in the structure's order.", "Spin–orbit coupling is left out, which can move the gradients at and beside Np. In our tests it moved some heavy elements' by next to nothing, and Bi's in Bi₂Se₃ by over half.", "The gradients are those of the magnetic state, whose order, uneven filling of the orbitals or slight distortion can give a site a gradient or an asymmetry that the structure's symmetry forbids. Where it makes a site's atoms differ, the largest is given. An NQR line leaves out the hyperfine field of that order, which would split it.", "The remaining notes are on the crystal's structure and ground state.", "The ground state's moments on neptunium are the spins alone, without the orbital moments that spin–orbit coupling brings. The real moments on neptunium, and their order, may be quite different, or they may vanish.", "With spin–orbit coupling a gap in r²SCAN+U is usually too narrow, so it needn't be nearer the real one than the gap without.", "r²SCAN+U can choose the wrong magnetic order, or give one to a crystal that really has none."], "caution": "The crystal's structure or ground state is in some doubt; see the notes after the results.", "values": {"sites": {"Cs": {"Vzz_1e21_V_per_m2": -6.62, "asymmetry": 0.66, "isotope": "133Cs", "quadrupole_coupling_size_MHz": 0.549, "highest_NQR_line_MHz": 0.112}, "Np1": {"Vzz_1e21_V_per_m2": null}, "Np2": {"Vzz_1e21_V_per_m2": null}, "Se": {"Vzz_1e21_V_per_m2": -35.4, "asymmetry": 0.11}, "O1": {"Vzz_1e21_V_per_m2": 13.1, "asymmetry": 0.24, "Vzz_axis": "towards a neighbouring Se", "isotope": "17O", "quadrupole_coupling_size_MHz": 8.13, "highest_NQR_line_MHz": 2.41}, "O2": {"Vzz_1e21_V_per_m2": 3.02, "asymmetry": 0.63, "Vzz_axis": "towards a neighbouring Np", "isotope": "17O", "quadrupole_coupling_size_MHz": 1.87, "highest_NQR_line_MHz": 0.525}, "O3": {"Vzz_1e21_V_per_m2": 13.2, "asymmetry": 0.06, "Vzz_axis": "towards a neighbouring Se", "isotope": "17O", "quadrupole_coupling_size_MHz": 8.18, "highest_NQR_line_MHz": 2.45}, "O4": {"Vzz_1e21_V_per_m2": -4.91, "asymmetry": 0.22, "Vzz_axis": "at 82° to its shortest bond (to Np)", "isotope": "17O", "quadrupole_coupling_size_MHz": 3.04, "highest_NQR_line_MHz": 0.904}, "O5": {"Vzz_1e21_V_per_m2": 14.0, "asymmetry": 0.23, "Vzz_axis": "towards a neighbouring Se", "isotope": "17O", "quadrupole_coupling_size_MHz": 8.69, "highest_NQR_line_MHz": 2.58}, "O6": {"Vzz_1e21_V_per_m2": 3.05, "asymmetry": 0.08, "Vzz_axis": "towards a neighbouring Np", "isotope": "17O", "quadrupole_coupling_size_MHz": 1.89, "highest_NQR_line_MHz": 0.566}, "O7": {"Vzz_1e21_V_per_m2": 2.71, "asymmetry": 0.1, "Vzz_axis": "towards a neighbouring Np", "isotope": "17O", "quadrupole_coupling_size_MHz": 1.68, "highest_NQR_line_MHz": 0.502}}}, "structure": {"cell": {"a": 6.92, "b": 7.72, "c": 8.672, "alpha": 112.11, "beta": 99.17, "gamma": 100.64}, "sites": [["Cs", "2i", 0.2902, 0.6533, 0.1927], ["Np", "1a", 0, 0, 0], ["Np", "2i", 0.4057, 0.8099, 0.7754], ["Se", "2i", 0.1446, 0.3196, 0.4423], ["O", "2i", 0.0289, 0.7381, 0.7477], ["O", "2i", 0.0539, 0.1771, 0.9162], ["O", "2i", 0.2359, 0.5604, 0.4994], ["O", "2i", 0.3157, 0.9794, 0.0238], ["O", "2i", 0.3209, 0.2214, 0.355], ["O", "2i", 0.3713, 0.9824, 0.6918], ["O", "2i", 0.4299, 0.6261, 0.8492]], "relaxed_in": "r²SCAN+U (U = 1 eV on Np)", "starting_structure": "a guess, made by putting other elements into another crystal's structure, and relaxing or resizing it with learned potentials"}, "ground_state": {"method": "r²SCAN+U", "program": "dft", "energy_above_hull_meV_per_atom": 0, "magnetic_order": "ferrimagnetic", "kind_of_order_is_decided_in_this_method": false}, "notes_on_the_results": {"notes": ["In 10²¹ V/m², Vzz comes out as −104 (asymmetry 0.66) at Np1 and +102 (asymmetry 0.32) at Np2. That isn't given as a value, since the f shell may be partly filled, and this calculation can't be relied on for which of its orbitals are filled.", "By Löwdin's projections, O1's p orbital along the axis of Vzz holds 1.39 electrons, and the two across it 1.75 each on average; O3's p orbital along the axis of Vzz holds 1.39 electrons, and the two across it 1.75 each on average; O5's p orbital along the axis of Vzz holds 1.38 electrons, and the two across it 1.77 each on average. These counts move charge from anions to cations, so they compare only between sites with like neighbours, and to about 0.03 electron. In our tests such counts followed large changes of a gradient, but not always those of about 10%.", "The remaining notes are on the crystal's structure and ground state.", "The magnetic order is undecided, since the lowest states are too close to rank with confidence.", "The electrons with a U may settle in several states, and this is the lowest that a search found in this cell."]}, "run_times": {"this_property": ["r²SCAN+U single point with electric field gradients (21 atoms, 96 k-points, spin-polarised): 6.6 min on 16 vCPUs (Intel Xeon).", "r²SCAN+U single point (21 atoms, 96 k-points, spin-polarised): 6.4 min on 16 vCPUs (Intel Xeon).", "Together these used 3.5 vCPU-hours."]}}